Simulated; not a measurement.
{"formula": "La2Pt3CuSi4", "space_group": "P-4m2", "property": "surface energy and work function", "of": {"face": "(0 0 1)", "terminations": ["La, with Si at 1.21 Å beneath it as cut", "Pt, with 2 Si at 1.19 Å beneath it as cut"]}, "method": {"name": "r²SCAN on a slab", "program": "dft", "known_error": "In our r²SCAN tests, work functions were 0.2 eV too low on average and up to 0.7 (37 faces of 16 crystals), and five elements' mean surface energies within 21% of measurement; compounds' are untested."}, "notes": ["The surface stress is rough: in our test on one face of a metal, it went from 0.8 to 1.9 N/m with the mesh and the thickness.", "The cut breaks 21.9 La–Pt (3.28 Å), 21.9 La–Si (3.26 Å) and 5.5 Pt–Si (2.49 Å) bonds per nm², for the two new faces together.", "The slab's two sides differ, so its energy and stress are their means, and any pair of numbers is in the order of the terminations.", "The slab is bare and stoichiometric. A learned potential (PET-OMat) chose its cut and starting positions, from which r²SCAN relaxed it, with its middle held. A reconstruction may have been missed, and no other thickness was tried.", "The values leave out spin–orbit coupling."], "structure": {"cell": {"a": 4.272, "c": 9.897}, "sites": [["La", "2g", 0, 0.5, 0.2507], ["Pt", "1a", 0, 0, 0], ["Pt", "2g", 0, 0.5, 0.6199], ["Cu", "1b", 0.5, 0.5, 0], ["Si", "1c", 0.5, 0.5, 0.5], ["Si", "1d", 0, 0, 0.5], ["Si", "2g", 0, 0.5, 0.8714]], "relaxed_in": "r²SCAN", "starting_structure": "a calculated one from the Alexandria database", "slab": {"atoms": 20, "thickness_A": 19.8, "surface_cell": {"a": 4.27, "b": 4.27, "gamma": 90.0}}}, "values": {"mean_surface_energy_J_per_m2": 1.7, "work_function_eV": [2.22, 4.88], "mean_tensile_surface_stress_averaged_over_directions_N_per_m": 1.2, "outer_atoms_move_out_from_slab_middle_A": [{"La": -0.26}, {"Pt": -0.11}]}, "ground_state": {"method": "r²SCAN", "program": "dft", "energy_above_hull_meV_per_atom": 0, "magnetic_order": "none"}, "notes_on_the_results": {"notes": ["Another cut of this face gives 1.65 J/m², as the mean of its two sides."]}, "run_times": {"this_property": ["The learned potential PET-OMat, first guess at the structure, which DFT may not use (10 atoms): 7 s on 4 vCPUs (AMD EPYC).", "The learned potential PET-OMat, screening and relaxations of candidate slabs, 3 runs (at most 112 atoms): from 29 s (1 face) to 3.6 min (13 faces) on 16 vCPUs, summing to 4.7 min.", "r²SCAN relaxation in a fixed cell, 4 runs (cell with vacuum): from 44 s (20 atoms, 81 k-points, 4 steps) to 2.5 min (30 atoms, 36 k-points, 6 steps) on 16 vCPUs, summing to 5.0 min.", "r²SCAN single point, 8 runs: from 17 s (10 atoms, 1,183 k-points) to 93 s (40 atoms, 91 k-points, cell with vacuum) on 16 vCPUs, summing to 7.0 min.", "Together these used 4.5 vCPU-hours.", "These runs were for 4 cuts of its faces together."]}}